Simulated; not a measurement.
{"formula": "C6H6S5", "space_group": "P2_1/c", "property": "electric field gradients and quadrupole couplings", "method": {"name": "r²SCAN+rVV10", "program": "dft", "known_error": "In our tests on 74 crystals, 83 quadrupole couplings of various elements lay typically 10% from the measured ones, and within 25% four times in five, though small ones can be far off."}, "notes": ["The gradients are for atoms at rest. Vzz is the tensor's principal value of largest size. A coupling is the size of eQVzz/h, for the isotope's tabulated quadrupole moment Q (Stone, IAEA, INDC(NDS)-0833, 2021). A site's number counts its element's sites in the structure's order.", "Our tests had no ²H. Where water or a CH₃, NH₃ or NH₄ group turns, a measured coupling is an average, and can be far smaller.", "The remaining notes are on the crystal's structure and ground state.", "In a crystal of molecules, the gap in r²SCAN+rVV10 was typically 35 to 45% narrower than by G₀W₀ in our tests."], "caution": "Some of these results are doubtful; see the notes after them.", "values": {"sites": {"C1": {"Vzz_1e21_V_per_m2": -1.78, "asymmetry": 0.51}, "C2": {"Vzz_1e21_V_per_m2": 2.85, "asymmetry": 0.16}, "C3": {"Vzz_1e21_V_per_m2": 1.26, "asymmetry": 0.81}, "C4": {"Vzz_1e21_V_per_m2": 1.37, "asymmetry": 0.63}, "C5": {"Vzz_1e21_V_per_m2": 2.77, "asymmetry": 0.15}, "C6": {"Vzz_1e21_V_per_m2": -0.86, "asymmetry": 0.76}, "H1": {"Vzz_1e21_V_per_m2": 2.72, "asymmetry": 0.03, "isotope": "2H", "quadrupole_coupling_size_MHz": 0.188, "highest_NQR_line_MHz": 0.142}, "H2": {"Vzz_1e21_V_per_m2": 2.72, "asymmetry": 0.04, "isotope": "2H", "quadrupole_coupling_size_MHz": 0.188, "highest_NQR_line_MHz": 0.143}, "H3": {"Vzz_1e21_V_per_m2": 2.71, "asymmetry": 0.05, "isotope": "2H", "quadrupole_coupling_size_MHz": 0.187, "highest_NQR_line_MHz": 0.143}, "H4": {"Vzz_1e21_V_per_m2": 2.66, "asymmetry": 0.03, "isotope": "2H", "quadrupole_coupling_size_MHz": 0.184, "highest_NQR_line_MHz": 0.14}, "H5": {"Vzz_1e21_V_per_m2": 2.7, "asymmetry": 0.03, "isotope": "2H", "quadrupole_coupling_size_MHz": 0.187, "highest_NQR_line_MHz": 0.142}, "H6": {"Vzz_1e21_V_per_m2": 2.74, "asymmetry": 0.04, "isotope": "2H", "quadrupole_coupling_size_MHz": 0.189, "highest_NQR_line_MHz": 0.144}, "S1": {"Vzz_1e21_V_per_m2": 17.6, "asymmetry": 0.63, "Vzz_axis": "at 40° to its shortest bond (to C)", "isotope": "33S", "quadrupole_coupling_size_MHz": 29.6, "highest_NQR_line_MHz": 15.7}, "S2": {"Vzz_1e21_V_per_m2": 17.3, "asymmetry": 0.59, "Vzz_axis": "at 40° to its shortest bond (to C)", "isotope": "33S", "quadrupole_coupling_size_MHz": 29.0, "highest_NQR_line_MHz": 15.3}, "S3": {"Vzz_1e21_V_per_m2": -25.9, "asymmetry": 0.72, "Vzz_axis": "at 89° to its shortest bond (to C)", "isotope": "33S", "quadrupole_coupling_size_MHz": 43.4, "highest_NQR_line_MHz": 23.5}, "S4": {"Vzz_1e21_V_per_m2": 18.4, "asymmetry": 0.98, "isotope": "33S", "quadrupole_coupling_size_MHz": 30.8, "highest_NQR_line_MHz": 17.7}, "S5": {"Vzz_1e21_V_per_m2": -26.2, "asymmetry": 0.71, "Vzz_axis": "at 89° to its shortest bond (to C)", "isotope": "33S", "quadrupole_coupling_size_MHz": 43.9, "highest_NQR_line_MHz": 23.7}}}, "structure": {"cell": {"a": 4.553, "b": 10.782, "c": 17.921, "beta": 91.16}, "sites": [["C", "4e", 0.1354, 0.1999, 0.4802], ["C", "4e", 0.1355, 0.7161, 0.2472], ["C", "4e", 0.1601, 0.7128, 0.8964], ["C", "4e", 0.2195, 0.6789, 0.4327], ["C", "4e", 0.2301, 0.5102, 0.3162], ["C", "4e", 0.2755, 0.5883, 0.247], ["H", "4e", -0.0012, 0.5049, 0.3311], ["H", "4e", 0.0988, 0.2122, 0.2412], ["H", "4e", 0.159, 0.7586, 0.1922], ["H", "4e", 0.1769, 0.5378, 0.1996], ["H", "4e", 0.3076, 0.0847, 0.8073], ["H", "4e", 0.51, 0.5958, 0.2361], ["S", "4e", 0.0474, 0.6598, 0.5176], ["S", "4e", 0.0751, 0.1115, 0.559], ["S", "4e", 0.2982, 0.6688, 0.8102], ["S", "4e", 0.3437, 0.1547, 0.4107], ["S", "4e", 0.4373, 0.5587, 0.3995]], "relaxed_in": "r²SCAN+rVV10", "starting_structure": "a measured one from the Crystallography Open Database"}, "ground_state": {"method": "r²SCAN+rVV10", "program": "dft", "energy_above_hull_meV_per_atom": 173, "magnetic_order": "none"}, "notes_on_the_results": {"notes": ["By Löwdin's projections, S3's p orbital along the axis of Vzz holds 1.86 electrons, and the two across it 1.13 each on average; S4's p orbital along the axis of Vzz holds 1.06 electrons, and the two across it 1.67 each on average; S5's p orbital along the axis of Vzz holds 1.86 electrons, and the two across it 1.13 each on average. These counts move charge from anions to cations, so they compare only between sites with like neighbours, and to about 0.03 electron. In our tests such counts followed large changes of a gradient, but not always those of about 10%.", "Where the asymmetry is near 1, Vzz's sign and axis say little."]}, "run_times": {"this_property": ["r²SCAN+rVV10 single point with electric field gradients (68 atoms, 48 k-points): 33 s on 16 vCPUs (Intel Xeon).", "r²SCAN+rVV10 single point (68 atoms, 48 k-points): 34 s on 16 vCPUs (AMD EPYC).", "Together these used 18 vCPU-minutes."]}}